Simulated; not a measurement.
{"molecule": "SrI2", "what": "The cross section and rate for the ionisation of strontium diiodide by electrons, with its polarisability, in the gas", "formula": "I2Sr", "about": "Each species is calculated as one molecule in vacuum, in its lowest form found. Molecules are chosen to fill series, and some have never been made.", "series": ["The ions of MI2, in the gas", "The ions of SrX2, in the gas"], "method": {"structure": "The lowest form found of the neutral, a singlet, from starts that the learned potential OrbMol-v2 proposed. It was relaxed in ωB97X-D3(BJ), in PySCF.", "cross_section": "The binary-encounter-Bethe (BEB) model of Kim and Rudd (Phys. Rev. A 50, 3954), a formula with no fitted constant, on the binding and kinetic energies of Hartree–Fock orbitals from PySCF 2.15.1. Those are in def2-TZVP. The level with the largest share (71%) of the orbital that ωB97X-D3(BJ)'s ion lacks is moved to ωB97M-V's vertical ionisation energy, as is any that lies above that, and the others keep Hartree–Fock's energies, which are often too deep. The rates depend strongly on those levels, so they're rougher than the peak. It's the total over all the ions that a collision gives, but leaves out excitation followed by autoionisation. Orbitals of like energies are listed together. Atoms beyond Ne have that basis uncontracted, and SBKJC core potentials, after Huo and Kim (Chem. Phys. Lett. 319, 576). Ionisation from those cores is left out.", "on_G₀W₀'s_levels": "The same sum, on ωB97X-D3(BJ)'s orbitals in that basis, with their binding energies from PySCF's G₀W₀ (density-fitted, by analytic continuation), and with no level moved. Each estimates a band of the photoelectron spectrum, without spin–orbit coupling, though beyond about 20 eV a real band often breaks up into satellites. Levels that DFT puts deeper than 40 eV only keep DFT's energies, and are marked so. A level's make-up is Löwdin's, in the free atoms' orbitals.", "dipole_and_polarisability": "ωB97M-V without its VV10 term, in PySCF, with all electrons in x2c-TZVPPall and diffuse functions. The polarisability is the electronic part alone, from the dipole in small static fields."}, "checks_against_measurements": ["On 13 measured peak cross sections of main-group molecules (etchants, CO2 and halides of Si, Ga, Ge and Sn), BEB on Hartree–Fock's levels is off by a mean of 1.54 Å² (20.6%), and it misses the limits that were set beforehand (20% in values, 50% in their differences, and 85% of those with the right sign). Its mean signed error is -9.8%, and its largest is 3.71 Å². Its differences between related molecules are 38% off, and 10 of the 11 that are clearly not zero have the right sign. On those 13, BEB on G₀W₀'s levels is off by 22.7%, and misses the limits too. On 7 more (alcohols, oxides of nitrogen and C2H2), which are too few to judge, the two are off by 12.5% and 20.6%, or 16.1% and 19.5% with a rough value for SiMe4.", "The rates, and the cross sections away from the peak, aren't checked.", "On 240 measured photoelectron bands up to 20 eV, of 50 small closed-shell molecules with no metal (matched in order), G₀W₀ is off by a mean of 0.24 eV (1.6%) and at most 1.0 eV, which passes the limit of 3% that was set beforehand. On 58 measured first bands of closed shells, many with heavy atoms, G₀W₀ is off by a mean of 0.15 eV (1.3%) and at most 0.5 eV, which passes the limit of 3% that was set beforehand. Radicals' aren't checked.", "On 16 measured polarisabilities (of hydrides, halides, three metallocenes and OsO4), ωB97M-V is off by a mean of 0.31 Å³ (3.6%), which passes the limit of 6% that was set beforehand, as do its trends. It had no case like this one, so this counts as unchecked."], "vertical_ionisation_energy_eV": {"ωB97M-V": 9.07, "PBE0-D3(BJ)": 8.57, "r²SCAN-D4": 8.38, "B2GP-PLYP-D3(BJ)": 8.82, "CCSD(T)": 9.08}, "Hartree–Fock_orbitals_[binding_eV,kinetic_eV,electrons]": [[9.5, 11.9, 4, "moved to the ionisation energy"], [9.8, 12.2, 6], [10.8, 12.5, 2], [23.0, 10.0, 4]], "BEB_cross_section_Å²": {"10 eV": 0.675, "12 eV": 3.32, "15 eV": 6.9, "20 eV": 10.8, "30 eV": 14.5, "50 eV": 15.8, "70 eV": 15.0, "100 eV": 13.3, "200 eV": 9.31, "500 eV": 4.96, "1000 eV": 2.89}, "its_peak": {"eV": 46, "Å²": 15.8}, "BEB_rate_coefficient_for_Maxwellian_electrons_m³_per_s": {"kT = 2 eV": {"value": 1.4e-15, "with_the_methods'_highest_and_lowest_ionisation_energies": [1.4e-15, 1.8e-15]}, "kT = 3 eV": {"value": 8.9e-15, "with_the_methods'_highest_and_lowest_ionisation_energies": [8.9e-15, 1.1e-14]}, "kT = 5 eV": {"value": 4.3e-14, "with_the_methods'_highest_and_lowest_ionisation_energies": [4.3e-14, 4.9e-14]}, "kT = 10 eV": {"value": 1.6e-13, "with_the_methods'_highest_and_lowest_ionisation_energies": [1.6e-13, 1.8e-13]}}, "on_G₀W₀'s_levels": {"G₀W₀_levels_[binding_eV,kinetic_eV,electrons,make-up]": [[9.4, 12.1, 8, "98% I 5p"], [9.5, 12.9, 2, "99% I 5p"], [10.5, 12.6, 2, "91% I 5p"], [19.8, 10.2, 4, "97% I 5s"]], "BEB_cross_section_Å²": {"10 eV": 0.697, "12 eV": 3.45, "15 eV": 7.06, "20 eV": 11.0, "30 eV": 15.0, "50 eV": 16.4, "70 eV": 15.5, "100 eV": 13.8, "200 eV": 9.6, "500 eV": 5.11, "1000 eV": 2.97}, "its_peak": {"eV": 46, "Å²": 16.4}, "BEB_rate_coefficient_for_Maxwellian_electrons_m³_per_s": {"kT = 2 eV": 1.4e-15, "kT = 3 eV": 9.1e-15, "kT = 5 eV": 4.4e-14, "kT = 10 eV": 1.7e-13}, "agreement": "Its first level, at 9.32 eV, is 1% below ωB97M-V's vertical ionisation energy without its spin–orbit shift. Its peak is 4% above that on Hartree–Fock's levels, and its rate at kT = 3 eV is 2% above theirs."}, "in_ωB97M-V": {"dipole_moment_D": 0.08, "mean_polarisability_Å³": 16.3}, "atoms_in_ωB97X-D3(BJ)_Å": "Sr 0.000 0.000 0.000; I -2.412 0.689 1.506; I 2.416 -0.710 -1.489", "run_times": ["ωB97X-D3(BJ) relaxations of a neutral species, with its vibrations, and its single points in four functionals and with spin–orbit coupling, and its ions at that structure, its Hartree–Fock orbitals and its dipole in small fields, in PySCF (3 atoms): 499 s on 4 vCPUs (AMD EPYC).", "ωB97X-D3(BJ) single points of a neutral and its cation, with the neutral's Hartree–Fock orbitals and G0W0 levels, in PySCF (3 atoms): 37 s on 4 vCPUs (AMD EPYC)."]}